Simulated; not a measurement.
{"formula": "TiAgAu2", "space_group": "P4/mmm", "property": "relaxed structure and formation energy", "method": {"name": "r²SCAN", "program": "our DFT code", "known_error": "On alloys and other crystals with few anions or none in our tests, it missed measured formation enthalpies by 0.05 eV per atom and volumes by 1.5% on average. Its competing phases and elements may have used any of our builds. Put on one zero, their energies agreed within 0.13 meV per atom in nine of ten, but about one magnetic run in fifty ended in another state."}, "notes": ["A learned potential took the relaxation's first steps, and DFT finished it. No distortion of lower symmetry was looked for, except any that an order of spins or orbitals brings, so the crystal may be unstable against one.", "The values with spin–orbit coupling rest on a further run, with no atom moved and the spins started along c. All the others leave it out. In our tests on six compounds, our DFT code and VASP differed by 0.01 eV per atom on average in the coupling's effect on the formation energy.", "The hull is built from a list of measured and predicted phases of these elements, in the same method. Most of those were relaxed by a learned potential and then loosely by DFT, which in a few left the potential's cell as it was.", "In our tests the cohesive energies of 22 transition metals missed by 0.4 eV per atom on average, and a compound carries its elements' errors in proportion.", "The states at the Fermi level are averaged over about 0.1 eV.", "The formation energy is relative to ω-Ti (lower in r²SCAN than its usual form), fcc Ag and fcc Au.", "Our list of phases has no other structure of this formula, so none was compared.", "r²SCAN can give a metal moments that are too large, or that the real one lacks, and can choose the wrong order."], "caution": "Some of these results are doubtful; see the notes after them.", "values": {"formation_energy_eV_per_atom": -0.299, "energy_above_hull_meV_per_atom": 68, "cohesive_energy_eV_per_atom": 3.9, "band_gap_eV": 0.0, "states_at_fermi_level_per_eV_per_atom": 0.53, "unenhanced_sommerfeld_coefficient_mJ_per_K2_per_mol_of_atoms": 1.25, "density_g_per_cm3": 13.25, "volume_Å3_per_atom": 17.22, "magnetic_order": "ferromagnetic", "kind_of_order_is_decided_in_this_method": false, "net_moment_μB_per_formula_unit": 1.01, "formation_energy_with_spin_orbit_eV_per_atom": -0.315, "band_gap_with_spin_orbit_eV": 0.0, "states_at_fermi_level_with_spin_orbit_per_eV_per_atom": 0.55, "dimensions_of_bonding": 3, "is_polar": false, "nearest_neighbours_Å": {"Ti–Au": 2.8, "Ag–Au": 2.92}, "neighbours": {"Ti": "8 Au at 2.80 Å and 4 Ti at 2.99 Å [cuboctahedron]", "Ag": "8 Au at 2.92 Å and 4 Ag at 2.99 Å [cuboctahedron]", "Au": "4 Ti at 2.80 Å, 4 Ag at 2.92 Å and 4 Au at 2.99 Å [cuboctahedron]"}, "shortest_distances_of_other_pairs_Å": {"Ti–Ag": 3.84}, "lowest_mixture_of_other_formulas": [{"formula": "TiAu2", "space_group": "Cmcm", "share_of_atoms": 0.75, "formation_energy_eV_per_atom": -0.489, "structure_is_from": "our own calculations"}, {"formula": "Ag", "share_of_atoms": 0.25}], "energy_above_that_mixture_meV_per_atom": 68}, "structure": {"cell": {"a": 2.993, "c": 7.688}, "sites": [["Ti", "1a", 0, 0, 0], ["Ag", "1b", 0, 0, 0.5], ["Au", "2h", 0.5, 0.5, 0.238]], "relaxed_in": "r²SCAN", "before_relaxation": {"source": "a calculated one from the Alexandria database", "space_group": "P4/mmm", "cell": {"a": 3.016, "c": 7.745}, "sites": [["Ti", "1a", 0, 0, 0], ["Ag", "1b", 0, 0, 0.5], ["Au", "2h", 0.5, 0.5, 0.2356]]}}, "notes_on_the_results": {"notes": ["The magnetic order is undecided, since the lowest states are too close to rank with confidence."]}, "run_times": {"relaxation_and_ground_state": ["The learned potential PET-MAD, first guess at the structure, which DFT may not use (4 atoms): 9 s on 4 vCPUs (AMD EPYC).", "Our DFT code, r²SCAN single point, 11 runs: from 8 s (4 atoms, 432 k-points, light settings) to 36 s (8 atoms, 216 k-points, spin-polarised, light settings) on 4 vCPUs (Intel Xeon), summing to 3.9 min.", "Our DFT code, r²SCAN single point, 5 runs (spin-polarised): from 16 s (16 atoms, 144 k-points, light settings) to 56 s (16 atoms, 864 k-points) on 16 vCPUs, summing to 2.4 min.", "Our DFT code, r²SCAN relaxation (4 atoms, 588 k-points, spin-polarised, 5 steps): 23 s on 4 vCPUs (Intel Xeon).", "Our DFT code, r²SCAN relaxation, 7 runs (spin-polarised): from 16 s (4 atoms, 3,456 k-points, 6 steps) to 2.7 min (16 atoms, 864 k-points, 6 steps) on 16 vCPUs, summing to 7.6 min.", "Our DFT code, r²SCAN single point with band energies (4 atoms, 3,456 k-points, bands at 286 k-points, spin-polarised): 23 s on 16 vCPUs (Intel Xeon).", "Our DFT code, r²SCAN single point with density of states (4 atoms, 2,000 k-points, spin-polarised): 44 s on 4 vCPUs (Intel Xeon).", "Our DFT code, r²SCAN+SOC single point with density of states (4 atoms, 2,000 k-points): 39 s on 16 vCPUs (Intel Xeon).", "Together these used 3.3 vCPU-hours."]}}